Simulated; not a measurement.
{"formula": "Sc3Cu2Al", "space_group": "P4/mmm", "property": "pair of antisites", "of": {"defect": "Al and Cu on each other's sites", "charge": 0}, "method": {"name": "r²SCAN supercell, relaxed in a fixed cell", "program": "dft", "known_error": "It wasn't checked against measurement; in our tests larger cells changed it by up to 0.52 eV, and may change it by more where the two atoms aren't neighbours or leave their sites."}, "notes": ["Two nearby atoms of unlike elements, from among Al, Cu and Sc, were exchanged in a supercell of 54 atoms that repeats every 9.8 Å, and all atoms were relaxed in the fixed cell.", "An element's sites are numbered in the order in which the structure lists them."], "structure": {"cell": {"a": 3.263, "c": 10.018}, "sites": [["Sc", "1a", 0, 0, 0], ["Sc", "2g", 0, 0, 0.319], ["Cu", "2h", 0.5, 0.5, 0.1664], ["Al", "1d", 0.5, 0.5, 0.5]], "relaxed_in": "r²SCAN", "starting_structure": "a calculated one from the Alexandria database"}, "values": {"energy_to_exchange_two_nearby_atoms_eV": 0.19}, "ground_state": {"method": "r²SCAN", "program": "dft", "energy_above_hull_meV_per_atom": 6, "magnetic_order": "none"}, "notes_on_the_results": {"notes": ["The cheapest pair is Al–Cu (3.34 Å), whose exchange takes 0.19 eV.", "The mean distance to the atoms that were nearest to each site goes from 3.04 to 3.03 Å with Cu on Al's site (8 Sc and 4 Al, which end at 2.81 to 3.34 Å) and from 2.81 to 2.88 Å with Al on Cu's site (8 Sc). Those atoms are each site's nearest before the swap, and needn't be so afterwards.", "A learned potential (PET-OMat) gave DFT its first guess, and found no other low minimum by pushing the atoms around this pair, leaving aside any in which it goes back. Further pairs were relaxed only with that potential, which puts Al–Sc1 (5.51 Å), Al–Sc2 (2.93 Å), Cu–Sc1 (2.85 Å) and Cu–Sc2 (2.77 Å) higher, though it can misrank them."]}, "run_times": {"this_property": ["The learned potential PET-OMat, relaxations of a supercell with an antisite pair (54 atoms, 5 defect positions): 32 s on 16 vCPUs (AMD EPYC).", "r²SCAN relaxation in a fixed cell, 2 runs (54 atoms, 3×3×3 k-mesh, 4 steps): 31 to 38 s each on 16 vCPUs.", "r²SCAN single point, 3 runs (54 atoms): from 56 s (3×3×3 k-mesh, spin-polarised) to 87 s (150 k-points) on 16 vCPUs (AMD EPYC), summing to 3.5 min.", "r²SCAN single point, 2 runs (6 atoms): 6 s (243 k-points) and 13 s (1,350 k-points) on 4 vCPUs (AMD EPYC).", "Together these used 84 vCPU-minutes.", "Its runs, timed or not, include those on the perfect crystal."]}}